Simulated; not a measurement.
{"formula": "RbLiO", "space_group": "Pnma", "property": "surface energy and band edges", "of": {"face": "(0 0 1)", "termination": "Rb, with O at 1.16 Å beneath it as cut"}, "method": {"name": "r²SCAN on a slab, with HSE06 for the band edges that are marked so", "program": "dft", "known_error": "In our tests on ten faces, ionisation energies were on average 0.4 eV off in HSE06 and 0.8 in r²SCAN, and up to 1.1 and 1.7 too low (MgO), and seven faces' affinities 0.3 and 0.4 eV off on average, and up to 0.9 and 1.2; the surface energy is untested."}, "notes": ["The cut breaks 17.5 Rb–O (3.24 Å) bonds per nm², for the two new faces together.", "The slab is bare and stoichiometric. A learned potential (PET-OMat) chose its cut and starting positions, from which r²SCAN relaxed it, with its middle held. A reconstruction may have been missed.", "The remaining notes are on the crystal's structure and ground state.", "The gap in r²SCAN is typically 20 to 30% too narrow, by our tests."], "values": {"surface_energy_J_per_m2": 0.28, "ionisation_energy_eV": 2.04, "electron_affinity_eV": -0.97, "ionisation_energy_hse06_eV": 2.66, "electron_affinity_hse06_eV": -1.19, "tensile_surface_stress_averaged_over_directions_N_per_m": 0.0, "outer_atoms_move_out_from_slab_middle_A": {"Rb": -0.17}}, "structure": {"cell": {"a": 6.525, "b": 3.494, "c": 8.88}, "sites": [["Rb", "4c", 0.0027, 0.25, 0.1789], ["Li", "4c", 0.3977, 0.25, 0.0023], ["O", "4c", 0.187, 0.25, 0.5478]], "relaxed_in": "r²SCAN", "starting_structure": "a measured one from the Crystallography Open Database", "slab": {"atoms": 36, "thickness_A": 26.6, "surface_cell": {"a": 3.49, "b": 6.52, "gamma": 90.0}}}, "ground_state": {"method": "r²SCAN", "program": "dft", "energy_above_hull_meV_per_atom": 0, "magnetic_order": "none"}, "notes_on_the_results": {"notes": ["The slab's lowest empty level lies 1.4 eV below the crystal's conduction band. It isn't counted as a state of the face, since it is bound by under 0.7 eV, if at all, and so probably spreads into the vacuum."]}, "run_times": {"this_property": ["The learned potential PET-OMat, first guess at the structure, which DFT may not use (12 atoms): 9 s on 4 vCPUs (Intel Xeon).", "The learned potential PET-OMat, screening and relaxations of candidate slabs, 3 runs (at most 128 atoms): from 62 s (1 face) to 5.3 min (14 faces) on 16 vCPUs, summing to 7.5 min.", "r²SCAN relaxation in a fixed cell (24 atoms, 15 k-points, cell with vacuum, 5 steps): 38 s on 4 vCPUs (Intel Xeon 6975P-C).", "r²SCAN relaxation in a fixed cell, 5 runs (cell with vacuum): from 10 s (24 atoms, 10 k-points, 5 steps) to 43 s (60 atoms, 10 k-points, 8 steps) on 16 vCPUs (Intel Xeon), summing to 2.1 min.", "r²SCAN single point, 8 runs: from 8 s (12 atoms, 72 k-points) to 39 s (24 atoms, 24 k-points, cell with vacuum) on 4 vCPUs (Intel Xeon), summing to 2.5 min.", "r²SCAN single point, 4 runs (cell with vacuum): from 13 s (36 atoms, 12 k-points) to 23 s (60 atoms, 12 k-points) on 16 vCPUs (Intel Xeon), summing to 73 s.", "r²SCAN single point with band energies, 3 runs (cell with vacuum): from 27 s (36 atoms, 12 k-points, bands at 23 k-points) to 52 s (60 atoms, 12 k-points, bands at 23 k-points) on 16 vCPUs (Intel Xeon), summing to 2.1 min.", "r²SCAN single point with band energies, 2 runs (12 atoms, bands at 1 k-point): 8 s (32 k-points) and 8 s (54 k-points) on 4 vCPUs (Intel Xeon).", "HSE06 single point with band energies (12 atoms, 32 k-points, bands at 2 k-points): 12 s on 16 vCPUs (AMD EPYC).", "HSE06 single point, 3 runs (cell with vacuum): from 19 s (24 atoms, 8 k-points) to 67 s (36 atoms, 4 k-points) on 16 vCPUs, summing to 2.0 min.", "Together these used 4.3 vCPU-hours.", "These runs were for 3 cuts of its faces together."]}}